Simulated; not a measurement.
{"formula": "Sr4Te2SeS", "space_group": "P2/m", "property": "band gap", "method": {"name": "HSE06, without phonons or spin–orbit coupling, but for the values that name the coupling", "program": "dft", "known_error": "In our tests on 150 semiconductors to which it gave 1 to 4 eV, HSE06 missed the measured gap by 0.3 eV on average, and was up to about 1 eV too narrow in ionic ones."}, "notes": ["The change that spin–orbit coupling makes to the gap is from HSE06 made self-consistent with it.", "In our tests on 16 gaps under 4 eV, HSE06 with the coupling was 0.2 eV narrower than measured on average, and it can be 1 eV narrower in an ionic crystal.", "Coordinates of k are in the reciprocal axes of the conventional cell."], "structure": {"cell": {"a": 7.82, "b": 4.514, "c": 7.861, "beta": 109.36}, "sites": [["Sr", "2m", 0.2478, 0, 0.7316], ["Sr", "2n", 0.2606, 0.5, 0.2706], ["Te", "1a", 0, 0, 0], ["Te", "1e", 0.5, 0.5, 0], ["Se", "1f", 0, 0.5, 0.5], ["S", "1g", 0.5, 0, 0.5]], "relaxed_in": "r²SCAN+rVV10", "starting_structure": "a calculated one from the Alexandria database"}, "values": {"band_gap_eV": 2.45, "gap_type": "direct", "valence_top_at": "Γ", "conduction_bottom_at": "Γ", "least_direct_gap_eV": 2.45, "band_gap_with_spin_orbit_eV": 2.19, "least_direct_gap_with_spin_orbit_eV": 2.19}, "ground_state": {"method": "r²SCAN+rVV10", "program": "dft", "energy_above_hull_meV_per_atom": 32, "band_gap_eV": 2.04, "band_gap_with_spin_orbit_eV": 1.8, "magnetic_order": "none"}, "notes_on_the_results": {"notes": ["The conduction bands are as low at the zone-boundary point k = (0.5, 0.5, −0.5), to within 0.01 eV."]}, "run_times": {"this_property": ["HSE06 single point with band energies, 2 runs (8 atoms): 15 s (45 k-points, bands at 4 k-points) and 17 s (18 k-points, bands at 1 k-point) on 16 vCPUs (AMD EPYC).", "HSE06+SOC single point with band energies (8 atoms, 18 k-points, bands at 1 k-point): 77 s on 16 vCPUs (AMD EPYC).", "Together these used 29 vCPU-minutes."]}}